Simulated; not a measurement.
{"formula": "Na2PdCr2O8", "space_group": "P-1", "property": "refractive index and optical absorption", "method": {"name": "r²SCAN by independent particles, moved to HSE06's gap, without excitons, local fields, phonons or spin–orbit coupling", "program": "dft", "known_error": "In our tests on 54 crystals with direct gaps over 1.2 eV, it missed the refractive index measured below the gap by 3% on average, while Abbe numbers were about a quarter too high, and absorption near the edge was often only half the measured."}, "notes": ["The onsets share the error of HSE06's gap. In our tests on eight compounds of Cr, Fe, Co or Ni without moments, HSE06's gap was always wider than the measured one, by 0.5 to 2.3 eV, about as much as it lay above plain r²SCAN's.", "Coordinates of k are in the reciprocal axes of the conventional cell.", "The remaining notes are on the crystal's structure and ground state.", "In our tests on compounds of Rh, Ir, Pd, Pt or Au with oxygen or a halogen, the gap in r²SCAN was typically 30 to 50% narrower than HSE06's, which may itself be too wide."], "caution": "The crystal's structure or ground state is in some doubt; see the notes after the results.", "values": {"refractive_index_at_long_wavelengths": 2.17, "electronic_permittivity": 4.71, "refractive_index_at_589_nm": 2.32, "refractive_index_at_589_nm_by_polarisation": {"at 14° from c": 2.08, "at 42° from b": 2.32, "at 7° from a": 2.55}, "birefringence_at_long_wavelengths": 0.336, "birefringence_at_589_nm": 0.471, "abbe_number": null, "onset_of_direct_absorption_at_1_per_μm_eV": 2.73, "onset_above_band_gap_eV": 0.26, "onset_of_direct_absorption_at_10_per_μm_eV": 3.31, "direct_absorption_at_589_nm_per_μm": 0, "efficiency_of_an_ideal_solar_cell_0.5_μm_thick_by_direct_absorption_percent": 8.4}, "structure": {"cell": {"a": 5.341, "b": 5.474, "c": 7.17, "alpha": 63.65, "beta": 90.77, "gamma": 73.31}, "sites": [["Na", "2i", 0.2367, 0.1858, 0.3278], ["Pd", "1a", 0, 0, 0], ["Cr", "2i", 0.3773, 0.3801, 0.769], ["O", "2i", 0.211, 0.7179, 0.6303], ["O", "2i", 0.2242, 0.2396, -0.0225], ["O", "2i", 0.3155, 0.6465, 0.1454], ["O", "2i", 0.3864, 0.2144, 0.6304]], "relaxed_in": "r²SCAN", "starting_structure": "a calculated one from the Open Quantum Materials Database"}, "ground_state": {"method": "r²SCAN", "program": "dft", "energy_above_hull_meV_per_atom": 5, "magnetic_order": "none"}, "notes_on_the_results": {"notes": ["Every transition is moved up by 1.24 eV, which makes the least direct gap 2.50 eV, as in HSE06. The band gap in HSE06 is 2.47 eV, and without phonons nothing is absorbed between the two.", "The transition across r²SCAN's least direct gap, at the zone-boundary point k = (0, 0, 0.5), is forbidden or nearly so: its Kane energy 2|p|²/m is under 0.01 eV. No transition at that point up to 3.0 eV higher has a mean Kane energy of 1 eV.", "Some polarisation reaches 1 per μm at 2.64 eV, and at 3.29 eV all of them do, a spread of 0.65 eV. The first polarisation lies at 7° from a and the last at 14° from b, 79° apart.", "Up to 10 eV, the mean ε₂, smoothed by 0.1 eV, has peaks of 5.0 at 3.7 eV, 6.1 at 5.4 eV, 4.4 at 6.8 eV and 4.3 at 8.4 eV.", "The mean index rises by 0.1703 from 656 to 486 nm, for an Abbe number of 7.8, which doesn't count, since the crystal absorbs at or near those wavelengths.", "Sunlight (AM1.5G) offers 6.6 mA/cm² above the band gap of 2.47 eV, of which a film 500 nm thick on a mirror, with no reflection at its front, absorbs 4.3. With only the radiative loss of a perfect absorber with that gap, a film's efficiency would be 8.4%.", "The remaining notes are on the crystal's structure and ground state.", "The crystal's relaxation moved far from the starting structure."]}, "run_times": {"this_property": ["HSE06 single point with band energies (13 atoms, 90 k-points, bands at 6 k-points): 37 s on 16 vCPUs (Intel Xeon).", "r²SCAN single point with independent-particle optics (13 atoms, 100 k-points, 50-point k-mesh for the optics, 110 bands, k·p interpolation between the k-points): 2.1 min on 4 vCPUs (Intel Xeon).", "r²SCAN single point with independent-particle optics (13 atoms, 100 k-points, 1 k-point for the optics, 33 empty bands): 31 s on 4 vCPUs (Intel Xeon).", "Together these used 20 vCPU-minutes."]}}